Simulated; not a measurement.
{"formula": "La2MnAgC", "space_group": "P4/mmm", "property": "electric field gradients and quadrupole couplings", "method": {"name": "r²SCAN", "program": "dft", "known_error": "In our tests on 74 crystals, none a known magnet or with a U, 83 quadrupole couplings lay typically 10% from the measured ones, but small ones can be far off, and in four salts with nearly degenerate d orbitals Fe's Mössbauer splittings were mostly 1.6 to 3 times too large."}, "notes": ["The gradients are for atoms at rest. Vzz is the tensor's principal value of largest size. A coupling is the size of eQVzz/h, for the isotope's tabulated quadrupole moment Q (Stone, IAEA, INDC(NDS)-0833, 2021).", "The gradients are those of the magnetic state, whose order, uneven filling of the orbitals or slight distortion can give a site a gradient or an asymmetry that the structure's symmetry forbids. Where it makes a site's atoms differ, the largest is given. An NQR line leaves out the hyperfine field of that order, which would split it.", "The remaining notes are on the crystal's structure and ground state.", "r²SCAN can give a metal moments that are too large, or that the real one lacks, and can choose the wrong order."], "caution": "Some of these results are doubtful; see the notes after them.", "structure": {"cell": {"a": 5.357, "c": 3.947}, "sites": [["La", "2e", 0, 0.5, 0.5], ["Mn", "1a", 0, 0, 0], ["Ag", "1c", 0.5, 0.5, 0], ["C", "1b", 0, 0, 0.5]], "relaxed_in": "r²SCAN", "starting_structure": "a calculated one from the Alexandria database"}, "values": {"sites": {"La": {"Vzz_1e21_V_per_m2": -30.9, "asymmetry": 0.02, "isotope": "139La", "quadrupole_coupling_size_MHz": 154, "highest_NQR_line_MHz": 32.9}, "Mn": {"Vzz_1e21_V_per_m2": -19.8, "asymmetry": 0.0, "Vzz_axis": "along c (towards a neighbouring C)", "isotope": "55Mn", "quadrupole_coupling_size_MHz": 158, "highest_NQR_line_MHz": 47.5}, "Ag": {"Vzz_1e21_V_per_m2": 1.46, "asymmetry": 0.0}, "C": {"Vzz_1e21_V_per_m2": -1.33, "asymmetry": 0.0}}}, "ground_state": {"method": "r²SCAN", "program": "dft", "energy_above_hull_meV_per_atom": 7, "magnetic_order": "antiferromagnetic"}, "notes_on_the_results": {"notes": ["By Löwdin's projections, Mn's d orbitals hold 5.50 electrons, and dxy + dx²−y² − (dxz + dyz)/2 − dz² is −0.17, with z along the axis of Vzz. These counts move charge from anions to cations, so they compare only between sites with like neighbours, and to about 0.03 electron. A positive imbalance makes Vzz more positive, but uneven p orbitals, which aren't counted, often outweigh it.", "At La, Ag and C, a coarser mesh of k-points may change the gradient by up to a quarter, or by 0.04 × 10²¹ V/m² where it is small."]}, "run_times": {"this_property": ["r²SCAN single point with electric field gradients, 2 runs (10 atoms, spin-polarised): 25 s (810 k-points) and 31 s (1,694 k-points) on 16 vCPUs (AMD EPYC).", "r²SCAN single point (10 atoms, 392 k-points, spin-polarised): 17 s on 16 vCPUs (AMD EPYC).", "Together these used 19 vCPU-minutes."]}}